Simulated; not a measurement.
{"series": "A free film of polar orthorhombic (Pca2₁) ZrO2 with (111) faces, 2 layers of cations thick, at its crystal's own lattice, with both faces ended alike", "what_changes": "the ending", "about": "These values are gathered from the members' own records, and the series may have further members that aren't given here. A pair of members is compared in the methods that have both. The methods disagree on it if two put it in opposite orders, each by more than any stated margin, and it's otherwise too close to tell if one is within that margin. Signs are counted likewise. A percentage is null where the mean size is within the margin. Agreement between methods doesn't show that they're right.", "quantities": [{"quantity": "the film's gap, in eV", "methods_and_checks": [{"for": ["bare"], "about": "Single points, in VASP unless another code is named, on r²SCAN+rVV10 structures that the learned potential PET-MAD searched, at 0 K with static nuclei. One-shot HSE06 is HSE06's energy and levels on r²SCAN+rVV10's orbitals, without self-consistency. The crystals' ionisation energies in HSE06, one-shot or self-consistent, against 9 from photoemission on oxides and GaN: 7% off on average (our mark is 10%), and 3 are too large in size; the changes between them are 71% off (mark 50%), and 24 of 27 go the right way. This missed our marks. A search with twice the effort, from another seed, found a lower form, by over 0.02 J/m², in 0 of 40 bare films that keep their phase. The largest gain was 0.00 J/m², or 0% of their mean surface energy. The records give the forms so found, but a film with no such start may have missed as much. One-shot gaps are wider than self-consistent ones by 10% in TiO2, 32% in CeO2, and within 5% of them in our other compounds that had both."}, {"for": ["4 × (H2O taken up) on each face"], "about": "Single points, in VASP unless another code is named, on r²SCAN+rVV10 structures that the learned potential PET-MAD searched, at 0 K with static nuclei. One-shot HSE06 is HSE06's energy and levels on r²SCAN+rVV10's orbitals, without self-consistency. The crystals' ionisation energies in HSE06, one-shot or self-consistent, against 9 from photoemission on oxides and GaN: 7% off on average (our mark is 10%), and 3 are too large in size; the changes between them are 71% off (mark 50%), and 24 of 27 go the right way. This missed our marks. A search with twice the effort, from another seed, found a lower form, by over 0.02 J/m², in 3 of 34 films with an ending or moved ions that keep their phase. The largest gain was 0.09 J/m², or 8% of their mean surface energy. The records give the forms so found, but a film with no such start may have missed as much. With hydrogen on the faces, the levels depend on which of several nearly tied arrangements is lowest. In 33 of our first 94 watered films with several forms, those within 0.1 eV of each other differed by over 0.5 eV in the vacuum's step, and by up to 1.9 eV, or 30% of an ionisation energy. One-shot gaps are wider than self-consistent ones by 10% in TiO2, 32% in CeO2, and within 5% of them in our other compounds that had both."}, {"for": ["4 × (O replaced by 2 F) on each face"], "about": "Single points, in VASP unless another code is named, on r²SCAN+rVV10 structures that the learned potential PET-MAD searched, at 0 K with static nuclei. One-shot HSE06 is HSE06's energy and levels on r²SCAN+rVV10's orbitals, without self-consistency. The crystals' ionisation energies in HSE06, one-shot or self-consistent, against 9 from photoemission on oxides and GaN: 7% off on average (our mark is 10%), and 3 are too large in size; the changes between them are 71% off (mark 50%), and 24 of 27 go the right way. This missed our marks. A search with twice the effort, from another seed, found a lower form, by over 0.02 J/m², in 3 of 34 films with an ending or moved ions that keep their phase. The largest gain was 0.09 J/m², or 8% of their mean surface energy. The records give the forms so found, but a film with no such start may have missed as much. One-shot gaps are wider than self-consistent ones by 10% in TiO2, 32% in CeO2, and within 5% of them in our other compounds that had both."}], "members": [{"member": "bare", "note": "Its faces have over 11 μC/cm² of uncancelled charge. Its polar shift is only rough, and can be off by up to 40% of the crystal's. It's taken from its middle cations' bonded anions alone, as the film is too thin or too rearranged for their whole cages.", "r²SCAN+rVV10": 4.16, "one-shot HSE06": 5.36, "HSE06": 5.24}, {"member": "4 × (H2O taken up) on each face", "note": "Its faces have over 11 μC/cm² of uncancelled charge. Its polar shift is only rough, and can be off by up to 40% of the crystal's. It's taken from its middle cations' bonded anions alone, as the film is too thin or too rearranged for their whole cages. Some of its molecules are on no cation, and its levels depend on how those are turned, so they aren't compared."}, {"member": "4 × (O replaced by 2 F) on each face", "note": "It narrowly fails our marks, and is counted as having left its phase, though it may only be a distorted form of that.", "r²SCAN+rVV10": 5.0, "one-shot HSE06": 6.35, "HSE06": 6.22}], "agreement": {"margin": 0.05, "all methods": {"on_each_member's_sign": {"agree": 2, "disagree": 0}, "on_each_pair's_order": {"agree": 1, "disagree": 0}}, "one-shot HSE06 against r²SCAN+rVV10": {"on_each_member's_sign": {"agree": 2, "disagree": 0}, "on_each_pair's_order": {"agree": 1, "disagree": 0}, "mean_difference": 1.27, "mean_absolute_difference_as_percent_of_the_mean_size": 27.8, "mean_absolute_difference_in_changes_between_members_as_percent_of_their_mean_size": 17.9}, "HSE06 against r²SCAN+rVV10": {"on_each_member's_sign": {"agree": 2, "disagree": 0}, "on_each_pair's_order": {"agree": 1, "disagree": 0}, "mean_difference": 1.15, "mean_absolute_difference_as_percent_of_the_mean_size": 25.1, "mean_absolute_difference_in_changes_between_members_as_percent_of_their_mean_size": 16.7}}}, {"quantity": "the vacuum's level beside the polarisation's negative face, over that beside its positive one, in eV", "methods_and_checks": [{"for": ["bare"], "about": "Single points, in VASP unless another code is named, on r²SCAN+rVV10 structures that the learned potential PET-MAD searched, at 0 K with static nuclei. One-shot HSE06 is HSE06's energy and levels on r²SCAN+rVV10's orbitals, without self-consistency. It hasn't been checked against measurements. A search with twice the effort, from another seed, found a lower form, by over 0.02 J/m², in 0 of 40 bare films that keep their phase. The largest gain was 0.00 J/m², or 0% of their mean surface energy. The records give the forms so found, but a film with no such start may have missed as much."}, {"for": ["4 × (O replaced by 2 F) on each face"], "about": "Single points, in VASP unless another code is named, on r²SCAN+rVV10 structures that the learned potential PET-MAD searched, at 0 K with static nuclei. One-shot HSE06 is HSE06's energy and levels on r²SCAN+rVV10's orbitals, without self-consistency. It hasn't been checked against measurements. A search with twice the effort, from another seed, found a lower form, by over 0.02 J/m², in 3 of 34 films with an ending or moved ions that keep their phase. The largest gain was 0.09 J/m², or 8% of their mean surface energy. The records give the forms so found, but a film with no such start may have missed as much."}], "members": [{"member": "bare", "note": "Its faces have over 11 μC/cm² of uncancelled charge. Its polar shift is only rough, and can be off by up to 40% of the crystal's. It's taken from its middle cations' bonded anions alone, as the film is too thin or too rearranged for their whole cages.", "r²SCAN+rVV10": 0.35, "r²SCAN": 0.35, "PBEsol": 0.32, "LDA": 0.33}, {"member": "4 × (O replaced by 2 F) on each face", "note": "It narrowly fails our marks, and is counted as having left its phase, though it may only be a distorted form of that.", "r²SCAN+rVV10": 0.12, "r²SCAN": 0.12, "PBEsol": 0.11, "LDA": 0.11}], "agreement": {"margin": 0.05, "all methods": {"on_each_member's_sign": {"agree": 2, "disagree": 0}, "on_each_pair's_order": {"agree": 1, "disagree": 0}}, "r²SCAN against r²SCAN+rVV10": {"on_each_member's_sign": {"agree": 2, "disagree": 0}, "on_each_pair's_order": {"agree": 1, "disagree": 0}, "mean_difference": 0.0, "mean_absolute_difference_as_percent_of_the_mean_size": 0.0, "mean_absolute_difference_in_changes_between_members_as_percent_of_their_mean_size": 0.0}, "PBEsol against r²SCAN+rVV10": {"on_each_member's_sign": {"agree": 2, "disagree": 0}, "on_each_pair's_order": {"agree": 1, "disagree": 0}, "mean_difference": -0.02, "mean_absolute_difference_as_percent_of_the_mean_size": 8.5, "mean_absolute_difference_in_changes_between_members_as_percent_of_their_mean_size": 8.7}, "LDA against r²SCAN+rVV10": {"on_each_member's_sign": {"agree": 2, "disagree": 0}, "on_each_pair's_order": {"agree": 1, "disagree": 0}, "mean_difference": -0.015, "mean_absolute_difference_as_percent_of_the_mean_size": 6.4, "mean_absolute_difference_in_changes_between_members_as_percent_of_their_mean_size": 4.3}}}, {"quantity": "the polar shift in the film's middle, as a percentage of the crystal's", "methods_and_checks": [{"for": ["bare"], "about": "Single points, in VASP unless another code is named, on r²SCAN+rVV10 structures that the learned potential PET-MAD searched, at 0 K with static nuclei. One-shot HSE06 is HSE06's energy and levels on r²SCAN+rVV10's orbitals, without self-consistency. It hasn't been checked against measurements. A search with twice the effort, from another seed, found a lower form, by over 0.02 J/m², in 0 of 40 bare films that keep their phase. The largest gain was 0.00 J/m², or 0% of their mean surface energy. The records give the forms so found, but a film with no such start may have missed as much."}, {"for": ["4 × (H2O taken up) on each face"], "about": "Single points, in VASP unless another code is named, on r²SCAN+rVV10 structures that the learned potential PET-MAD searched, at 0 K with static nuclei. One-shot HSE06 is HSE06's energy and levels on r²SCAN+rVV10's orbitals, without self-consistency. It hasn't been checked against measurements. A search with twice the effort, from another seed, found a lower form, by over 0.02 J/m², in 3 of 34 films with an ending or moved ions that keep their phase. The largest gain was 0.09 J/m², or 8% of their mean surface energy. The records give the forms so found, but a film with no such start may have missed as much. With hydrogen on the faces, the levels depend on which of several nearly tied arrangements is lowest. In 33 of our first 94 watered films with several forms, those within 0.1 eV of each other differed by over 0.5 eV in the vacuum's step, and by up to 1.9 eV, or 30% of an ionisation energy."}, {"for": ["4 × (O replaced by 2 F) on each face"], "about": "Single points, in VASP unless another code is named, on r²SCAN+rVV10 structures that the learned potential PET-MAD searched, at 0 K with static nuclei. One-shot HSE06 is HSE06's energy and levels on r²SCAN+rVV10's orbitals, without self-consistency. It hasn't been checked against measurements. A search with twice the effort, from another seed, found a lower form, by over 0.02 J/m², in 3 of 34 films with an ending or moved ions that keep their phase. The largest gain was 0.09 J/m², or 8% of their mean surface energy. The records give the forms so found, but a film with no such start may have missed as much."}], "members": [{"member": "bare", "note": "Its faces have over 11 μC/cm² of uncancelled charge. Its polar shift is only rough, and can be off by up to 40% of the crystal's. It's taken from its middle cations' bonded anions alone, as the film is too thin or too rearranged for their whole cages."}, {"member": "4 × (H2O taken up) on each face", "note": "Its faces have over 11 μC/cm² of uncancelled charge. Its polar shift is only rough, and can be off by up to 40% of the crystal's. It's taken from its middle cations' bonded anions alone, as the film is too thin or too rearranged for their whole cages. Some of its molecules are on no cation, and its levels depend on how those are turned, so they aren't compared."}, {"member": "4 × (O replaced by 2 F) on each face", "note": "It narrowly fails our marks, and is counted as having left its phase, though it may only be a distorted form of that."}]}]}